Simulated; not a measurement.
{"formula": "RaNiF4", "space_group": "Cmc2_1", "property": "Bader charges", "method": {"name": "r²SCAN+U (U = 2.4 eV on Ni), with Bader's analysis of the density", "program": "our DFT code", "known_error": "In our tests on over 100 crystals, our DFT code's and VASP's mean charges of an element differed by 0.01 e in the median, and by about 0.3 e at most, in perchlorates, where our DFT code's match a calculation with all the electrons."}, "notes": ["A Bader charge is not an oxidation state: in a salt it's usually smaller, and in an alloy it also counts how the atoms share the space.", "Our own script averages the atoms' charges, and gives any maximum of the density on a bond between two like atoms of a non-metal or metalloid to those atoms.", "The values leave out spin–orbit coupling.", "The remaining notes are on the crystal's structure and ground state.", "Nearly all the compounds of Ra from which the hull is built are copies of like elements' compounds, so a missing competing phase is likelier than usual.", "In our tests on five chlorides and bromides, the gap in r²SCAN with a U was up to 1.5 eV too narrow. We have tested no fluoride, whose gap may be several eV too narrow.", "r²SCAN+U can choose the wrong magnetic order, or give one to a crystal that really has none."], "caution": "The crystal's structure or ground state is in some doubt; see the notes after the results.", "values": {"mean_charges_e": {"Ra": 1.78, "Ni": 1.48, "F": -0.81}, "mean_basin_volumes_Å3": {"Ra": 26.3, "Ni": 8.8, "F": 13.7}}, "structure": {"cell": {"a": 4.239, "b": 14.395, "c": 5.881}, "sites": [["Ra", "4a", 0, 0.1381, 0], ["Ni", "4a", 0, 0.4077, 0.012], ["F", "4a", 0, 0.0827, 0.5117], ["F", "4a", 0, 0.3077, 0.2362], ["F", "4a", 0, 0.3179, 0.7648], ["F", "4a", 0, 0.491, 0.2838]], "relaxed_in": "r²SCAN+U (U = 2.4 eV on Ni)", "starting_structure": "a guess, made by putting other elements into another crystal's structure, with its cell estimated from like compounds, by learned potentials and a fit to DFT's volumes"}, "ground_state": {"method": "r²SCAN+U", "program": "our DFT code", "energy_above_hull_meV_per_atom": 4, "magnetic_order": "antiferromagnetic"}, "notes_on_the_results": {"notes": ["The remaining notes are on the crystal's structure and ground state.", "The crystal's relaxation moved far from the starting structure."]}, "run_times": {"this_property": ["Our DFT code, r²SCAN+U single point with Bader charges (24 atoms, 120 k-points, spin-polarised): 95 s on 16 vCPUs (Intel Xeon)."]}}